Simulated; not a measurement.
{"reaction": "[Hf(OH)₄(H₂O)₂] + H₂PO₂⁻ + H⁺ ⇌ [Hf(H₂PO₂)(OH)₃(H₂O)₂] + H₂O", "what": "Exchange of hydroxide, oxide or water for H₂PO₂⁻, and a proton, to give Hf(IV) with 1 × hypophosphite, at a net charge of 0", "ligand": {"name": "hypophosphite", "as_a_neutral_molecule": "H₃PO₂", "SMILES_without_its_movable_protons,_and_with_its_donors_numbered": "[O-:1][PH2]=[O:2]"}, "about": "An equilibrium in water at 25 °C and infinite dilution, of the sort that decides what wet etches, cleans and polishes dissolve and keep in solution. A complex here has one central atom, and is given in its lowest form found, with whatever number of bound waters that has. Ions and ligands are crossed to fill series, so many of these species would really precipitate, polymerise or react further, or form too slowly to be seen, and none of that is considered.", "series": ["Exchange of hydroxide, oxide or water for H₂PO₂⁻, and a proton, to give M(IV) with 1 × hypophosphite, at a net charge of 0", "Exchange of hydroxide, oxide or water for L, with a charge of −1, and a proton, to give Hf(IV) with 1 × L, at a net charge of 0", "Exchange of hydroxide, oxide or water for H₂PO₂⁻, and a proton, to give Hf(IV) with n × hypophosphite, at a net charge of 0", "Exchange of hydroxide, oxide or water for H₂PO₂⁻, and a proton, to give Hf(IV) with 1 × hypophosphite, at a net charge of q"], "method": {"solvent": "There are two models of the water, both inside a continuum. The fuller one gives each solute 12 explicit outer waters, beyond any that are bound to its centre. The other has no outer waters. The continuum has no hydrogen bonds, and hydrates small or highly charged ions too weakly, so without outer waters a reaction that neutralises charge is often too favourable by many powers of ten.", "structures": "The learned potential OrbMol-v2, with a cheap continuum and corrections from DFT, searched the number of bound waters, the donors, the protons' places, the shape and the conformation. The lowest forms were then relaxed in B3LYP-D4 by PySCF, in C-PCM water with SMD's radii, with def2-SVP on H to F, def2-TZVP on heavier atoms (less the main groups' f functions), and diffuse functions on N, chalcogens and halogens. They were ranked by their free energy in ωB97M-V, the main method, less 8 kJ/mol for each bound water, which is our estimate of its gain from outer waters. The lowest was given outer waters, as were any close second and any likely form with one or two more bound waters, which may last only among outer ones. The lowest of those was then taken, by that method and the potential's vibrations, or by DFT's own where those were in doubt. It's used in every method. The model with no outer waters uses the form from which that cluster was begun, which needn't be its own lowest. Except under its clusters, a species is described below as it is with no outer waters.", "outer_waters": "The learned potential searched about 250 arrangements of the outer waters on that form, and B3LYP-D4 relaxed the whole of the likeliest cluster in which the solute keeps its protons and ligands. Its vibrations are from one-sided differences of DFT's forces, less the potential's estimate of their anharmonic error. A solute X has the chemical potential of X(H₂O)₁₂, less that of (H₂O)₁₂ at a twelfth of the liquid's concentration. One minimum so stands for the liquid's many arrangements. Bound waters may come off as it relaxes, which leaves more than 12 outer ones, and those further ones are subtracted at water's own chemical potential. The solute's conformation isn't searched again among the waters, so it may keep an inner hydrogen bond that they would really open. A free ligand, or an ion with only water's ligands, usually has the mean of two or three independent searches. Any CCSD(T) value with outer waters is ωB97M-V's, plus what CCSD(T) changes in the reaction without them, in which each proton is for this counted as H₃O⁺ less H₂O. There is none if a species has another form among the waters.", "free_energies": "All methods share the terms for nuclear motion: a rigid rotor with B3LYP-D4's unscaled harmonic vibrations, from differences of its forces, with Grimme's free-rotor entropy for modes under about 100 cm⁻¹. Small imaginary wavenumbers, which waters' nearly free turns often give, count as real. The terms include the spin's multiplicity and the symmetry number, which for a complex and its clusters is that of its donors on the nearest ideal polyhedron, halved if it's chiral and its ligand isn't. A linear complex has the whole molecule's, if that is larger. Other forms, conformers and orbital degeneracy aren't counted. Solutes are at 1 mol/L, and water is the pure liquid.", "stand_ins": "So it searched again, with a closed-shell element standing in for the centre, for the outer waters of [Hf(OH)₄(H₂O)₂], and for the outer waters of [Hf(H₂PO₂)(OH)₃(H₂O)₂]. DFT relaxed both results with the real element, and the second was taken if it was clearly lower or a new form.", "energies": "Final energies are single points by PySCF, in the def2-TZVPD basis with density fitting, in SMD's continuum of water at 25 °C, with SMD18's radii for Br and I and at least 2 Å for each metal. Elements past Kr have def2's scalar-relativistic core potentials, and there is no other relativity, no spin–orbit coupling and no counterpoise correction. The second continuum is C-PCM, with 1.2 times the van der Waals radii (1.32 Å for H, and at least 2.4 Å for metals) and no surface tensions. The values in a vacuum are on the same structures. There most ions with two or more negative charges don't bind their last electrons, which only the basis holds in. CCSD(T) is a composite estimate of its basis limit in a vacuum, with ωB97M-V's solvation energy added: Hartree–Fock in quadruple zeta, MP2's correlation extrapolated from triple and quadruple zeta (both by PySCF), and Psi4's DLPNO-CCSD(T) less its local MP2 in triple zeta, with its normal cut-offs, but for a tight one on pairs and looser ones on triples. The bases are jun-cc-pV(n+d)Z for H, B to F and Al to Cl, cc-pwCVnZ for the d block, and aug-cc-pwCVnZ less its highest diffuse shell for the heavier p block, with core potentials from Cu on. The d block's outer cores and the heavier p block's d shells are correlated, and other cores are frozen. On 14 small reactions of ours, the local approximation was 0.014 eV (0.6% of their mean size) from canonical CCSD(T) on average, and at most 0.04 eV (3%), and bound every complex a little too weakly.", "water": "With outer waters, a water molecule's chemical potential is the step from (H₂O)₁₂ to (H₂O)₁₃, by the means of about 16 searches of each. Without them, it's that of one molecule in the continuum, at 55.34 mol/L.", "protons": "With outer waters, the proton's chemical potential is calculated, as the step from (H₂O)₁₂ to H⁺(H₂O)₁₂. Without them it isn't calculated: its hydration free energy is −1112.5 kJ/mol, which Tissandier and colleagues derived from measurements (as given by Kelly, Cramer and Truhlar, J. Phys. Chem. B 111, 408).", "properties": "Charges, spins and Wiberg's bond orders are of ωB97M-V's orbitals in SMD, in intrinsic atomic orbitals that are built on the free atoms' Hartree–Fock orbitals. The frontier levels are that calculation's too, where the lowest empty one is often a diffuse state, and the dipole is about the centre of mass.", "tests": "Of 464 species that were searched again with twice the starts, 13 came out over 14 kJ/mol lower with outer waters, which is 2.5 powers of ten in a constant, and 13 as much higher. The largest fall was 25 kJ/mol. Of 925 searches of outer waters on ions that had several, 1 ended over 25 kJ/mol above their middle one, or the lower of two. Such a stray is left out, but wouldn't be noticed in a complex with a ligand, which nearly always has only one. In 189 reactions with no outer waters, ωB97M-V/def2-QZVPPD was 2.9 kJ/mol from the main method on average (4.2% of their free energies' mean size). In 189 reactions with no outer waters, ωB97M-V by Psi4 was 0.9 kJ/mol from the main method on average (1.3% of their free energies' mean size).", "runs": "The runs below include those on rival forms, whose warnings needn't apply to the forms that are used."}, "results": [{"model": "with 12 outer waters", "equation": "[Hf(OH)₄(H₂O)₂] + H₂PO₂⁻ + H⁺ ⇌ [Hf(H₂PO₂)(OH)₃(H₂O)₂] + H₂O", "known_error": "We found too few measured constants of this sort to check it. As a rough guide, this is the check of our binding constants. Against 553 binding constants that were measured, or follow from measured constants, ωB97M-V's values with 12 outer waters were 2.5 powers of ten off on average (50% of their mean size), with a mean error of +1.8.", "scatter": "Independent searches of one solute's outer waters scatter by about 6 kJ/mol, which here is a standard deviation of about 1.3 in the value.", "log₁₀ K of exchange": {"ωB97M-V": 7.9, "PBE0-D3(BJ)": 7.0, "r²SCAN-D4": 5.8, "CCSD(T)": 8.5}, "agreement": "The 4 methods agree in sign, and span 2.7, or 34% of ωB97M-V's value. They share the structures and the model of the water, whose errors aren't in that spread."}, {"model": "with no outer waters", "equation": "[Hf(OH)₄(H₂O)₂] + H₂PO₂⁻ + H⁺ ⇌ [Hf(H₂PO₂)(OH)₃(H₂O)₂] + H₂O", "known_error": "We found too few measured constants of this sort to check it. As a rough guide, this is the check of our binding constants. Against 553 binding constants that were measured, or follow from measured constants, ωB97M-V's values with no outer waters were 9.3 powers of ten off on average (185% of their mean size), with a mean error of +9.3.", "log₁₀ K of exchange": {"ωB97M-V": 11.4, "PBE0-D3(BJ)": 14.3, "r²SCAN-D4": 12.7, "LC-ωPBE-D3(BJ)": 14.6, "CCSD(T)": 13.7}, "agreement": "The 5 methods agree in sign, and span 3.2, or 28% of ωB97M-V's value. They share the structures and the model of the water, whose errors aren't in that spread.", "in_another_continuum": {"ωB97M-V in C-PCM": 13.7}}], "free_energy's_parts_kJ_per_mol": {"ωB97M-V energy in a vacuum": -1545.5, "ωB97M-V SMD solvation": 299.6, "the protons' cited hydration": 1112.5, "B3LYP-D4 nuclear motion, with spin and symmetry": 68.1, "total with no outer waters": -65.3, "ωB97M-V change to the model with outer waters": 20.0, "total with 12 outer waters": -45.3}, "species": [{"species": "[Hf(OH)₄(H₂O)₂]", "spin": "singlet", "coordination_number": 6, "shape": "distorted octahedral", "opposite_each_other": ["H₂O and OH", "H₂O and OH", "OH and OH"], "bonds_to_the_centre": [{"donor": "OH", "B3LYP-D4_lengths_Å": [2.021, 2.024, 2.038, 2.04], "ωB97M-V_bond_orders": [0.82, 0.81, 0.76, 0.76]}, {"donor": "H₂O", "B3LYP-D4_lengths_Å": [2.356, 2.368], "ωB97M-V_bond_orders": [0.29, 0.28]}], "ωB97M-V_charges_e": {"Hf": 1.69, "H₂O, on average": 0.17, "OH, on average": -0.51}, "most_positive_proton": {"on": "O", "ωB97M-V_charge_e": 0.435, "B3LYP-D4_bond_length_Å": 0.971}, "ωB97M-V_levels_eV": {"highest filled": -10.552, "lowest empty": 0.599}, "ωB97M-V_dipole_D": 15.72, "ωB97M-V_SMD_solvation_energy_kJ_per_mol": -217.2, "CCSD_T1_diagnostic": 0.015, "B3LYP-D4_zero_point_energy_kJ_per_mol": 253.5, "symmetry_number": 2, "searched": {"relaxations by the learned potential": 264, "constitutions ranked by DFT": 9, "forms that DFT began to relax": 6}, "other_forms": [{"form": "[Hf(OH)₄(H₂O)]", "spin": "singlet", "shape": "trigonal bipyramidal", "donors": {"OH": 4, "H₂O": 1}, "free_energy_above_it_with_no_outer_waters_kJ_per_mol": {"ωB97M-V": 10.7, "PBE0-D3(BJ)": 4.7, "r²SCAN-D4": 11.2, "LC-ωPBE-D3(BJ)": 7.1}}], "its_clusters_with_outer_waters": [{"hydrogen_bonds_given_to_the_outer_waters": 7, "hydrogen_bonds_taken_from_them": 5, "ωB97M-V_charge_on_them_e": 0.03, "B3LYP-D4_bonds_to_the_centre_Å": {"OH": [1.998, 2.036, 2.067, 2.097], "H₂O": [2.283, 2.369]}, "ωB97M-V_chemical_potential_less_that_with_no_outer_waters_kJ_per_mol": -18.2}, {"hydrogen_bonds_given_to_the_outer_waters": 8, "hydrogen_bonds_taken_from_them": 5, "ωB97M-V_charge_on_them_e": 0.0, "B3LYP-D4_bonds_to_the_centre_Å": {"OH": [2.013, 2.021, 2.071, 2.114], "H₂O": [2.293, 2.334]}, "ωB97M-V_chemical_potential_less_that_with_no_outer_waters_kJ_per_mol": -17.4}, {"hydrogen_bonds_given_to_the_outer_waters": 6, "hydrogen_bonds_taken_from_them": 4, "ωB97M-V_charge_on_them_e": 0.13, "B3LYP-D4_bonds_to_the_centre_Å": {"OH": [2.0, 2.057, 2.061, 2.087], "H₂O": [2.28, 2.326]}, "ωB97M-V_chemical_potential_less_that_with_no_outer_waters_kJ_per_mol": -18.5}]}, {"species": "H₂PO₂⁻", "spin": "singlet", "ωB97M-V_most_negative_donor's_charge_e": -1.17, "ωB97M-V_levels_eV": {"highest filled": -9.719, "lowest empty": 1.41}, "ωB97M-V_dipole_D": 4.06, "ωB97M-V_SMD_solvation_energy_kJ_per_mol": -283.7, "CCSD_T1_diagnostic": 0.017, "B3LYP-D4_zero_point_energy_kJ_per_mol": 67.7, "symmetry_number": 2, "searched": {"relaxations by the learned potential": 132, "constitutions ranked by DFT": 1, "forms that DFT began to relax": 1}, "its_clusters_with_outer_waters": [{"hydrogen_bonds_given_to_the_outer_waters": 0, "hydrogen_bonds_taken_from_them": 6, "ωB97M-V_charge_on_them_e": -0.4, "ωB97M-V_chemical_potential_less_that_with_no_outer_waters_kJ_per_mol": -8.1}, {"hydrogen_bonds_given_to_the_outer_waters": 0, "hydrogen_bonds_taken_from_them": 6, "ωB97M-V_charge_on_them_e": -0.4, "ωB97M-V_chemical_potential_less_that_with_no_outer_waters_kJ_per_mol": -12.8}, {"hydrogen_bonds_given_to_the_outer_waters": 0, "hydrogen_bonds_taken_from_them": 6, "ωB97M-V_charge_on_them_e": -0.41, "ωB97M-V_chemical_potential_less_that_with_no_outer_waters_kJ_per_mol": -16.1}]}, {"species": "[Hf(H₂PO₂)(OH)₃(H₂O)₂]", "spin": "singlet", "coordination_number": 6, "shape": "distorted octahedral", "opposite_each_other": ["H₂O and OH", "H₂O and OH", "O of H₂PO₂ and OH"], "bonds_to_the_centre": [{"donor": "O of H₂PO₂", "B3LYP-D4_lengths_Å": [2.138], "ωB97M-V_bond_orders": [0.52]}, {"donor": "OH", "B3LYP-D4_lengths_Å": [2.005, 2.011, 2.012], "ωB97M-V_bond_orders": [0.85, 0.84, 0.82]}, {"donor": "H₂O", "B3LYP-D4_lengths_Å": [2.309, 2.346], "ωB97M-V_bond_orders": [0.32, 0.29]}], "ωB97M-V_charges_e": {"Hf": 1.71, "H₂PO₂": -0.57, "OH, on average": -0.48, "H₂O, on average": 0.14}, "most_positive_proton": {"on": "O", "ωB97M-V_charge_e": 0.438, "B3LYP-D4_bond_length_Å": 0.971}, "ωB97M-V_levels_eV": {"highest filled": -10.625, "lowest empty": 0.668}, "ωB97M-V_dipole_D": 10.33, "ωB97M-V_SMD_solvation_energy_kJ_per_mol": -170.5, "CCSD_T1_diagnostic": 0.0149, "B3LYP-D4_zero_point_energy_kJ_per_mol": 296.1, "symmetry_number": 1, "searched": {"relaxations by the learned potential": 176, "constitutions ranked by DFT": 17, "forms that DFT began to relax": 9}, "other_forms": [{"form": "[Hf(H₂PO₂)(OH)₃(H₂O)₃]", "spin": "singlet", "shape": "pentagonal bipyramidal", "donors": {"O of H₂PO₂": 1, "OH": 3, "H₂O": 3}, "free_energy_above_it_with_no_outer_waters_kJ_per_mol": {"ωB97M-V": 26.1, "PBE0-D3(BJ)": 32.6, "r²SCAN-D4": 24.1, "LC-ωPBE-D3(BJ)": 32.9}}, {"form": "[Hf(H₂PO₂)(OH)₃(H₂O)]", "spin": "singlet", "shape": "trigonal bipyramidal", "donors": {"O of H₂PO₂": 1, "OH": 3, "H₂O": 1}, "free_energy_above_it_with_no_outer_waters_kJ_per_mol": {"ωB97M-V": 21.2, "PBE0-D3(BJ)": 15.3, "r²SCAN-D4": 21.2, "LC-ωPBE-D3(BJ)": 18.0}}], "B3LYP-D4_harmonic_wavenumbers_cm⁻¹": "38 62 68 93 103 121 136 142 153 162 178 186 202 212 233 233 274 296 305 346 357 394 401 425 460 535 540 545 569 591 799 858 905 1012 1094 1118 1170 1577 1594 2456 2460 3199 3751 3802 3827 3837 3838 3845", "B3LYP-D4_atoms_Å": "Hf 0.000 0.000 0.000; O -0.275 -1.427 1.568; P 0.468 -2.197 2.674; O 1.932 -1.857 2.814; H -0.226 -1.960 3.874; H 0.290 -3.567 2.415; O -1.742 -0.371 -0.935; O 0.822 -1.923 -1.064; O -0.630 1.521 1.144; O 2.120 0.005 0.914; O 0.908 1.005 -1.488; H -1.864 -1.048 -1.614; H 1.157 -2.645 -0.507; H 1.488 -1.788 -1.758; H -0.519 2.458 0.934; H 2.240 -0.669 1.639; H 2.869 -0.092 0.305; H 1.847 1.221 -1.562", "its_clusters_with_outer_waters": [{"hydrogen_bonds_given_to_the_outer_waters": 5, "hydrogen_bonds_taken_from_them": 6, "ωB97M-V_charge_on_them_e": 0.0, "B3LYP-D4_bonds_to_the_centre_Å": {"O of H₂PO₂": [2.147], "OH": [2.011, 2.022, 2.046], "H₂O": [2.284, 2.288]}, "ωB97M-V_chemical_potential_less_that_with_no_outer_waters_kJ_per_mol": -12.4}], "the_first_cluster's_B3LYP-D4_atoms_Å": "Hf 0.000 0.000 0.000; O -0.081 -1.436 1.594; P 0.771 -2.172 2.635; O 2.265 -1.927 2.522; H 0.310 -1.801 3.908; H 0.493 -3.543 2.518; O -1.824 -0.455 -0.747; O 0.803 -1.822 -1.127; O -0.462 1.466 1.298; O 2.203 0.098 0.594; O 0.563 1.234 -1.531; H -2.002 -1.404 -0.906; H 1.468 -2.403 -0.653; H 1.237 -1.584 -1.995; H -0.196 1.454 2.246; H 2.452 -0.587 1.254; H 2.854 0.036 -0.158; H 1.329 1.817 -1.435; O -2.437 -2.577 -4.066; H -2.476 -1.600 -3.887; H -3.349 -2.834 -4.269; O -1.642 -3.253 -1.476; H -0.731 -2.898 -1.428; H -1.922 -3.096 -2.408; O -2.380 0.072 -3.412; H -1.520 0.366 -3.786; H -2.197 -0.025 -2.445; O 3.631 -3.185 -4.146; H 4.134 -3.090 -3.303; H 4.286 -3.054 -4.847; O 2.098 -1.077 -3.328; H 1.532 -0.522 -3.907; H 2.547 -1.782 -3.849; O 0.345 1.345 3.952; H 0.355 2.207 4.395; H 1.275 1.014 4.013; O 2.642 -3.348 0.069; H 3.456 -3.175 -0.458; H 2.773 -2.896 0.927; O 4.738 -2.709 -1.632; H 4.623 -1.732 -1.556; H 5.661 -2.892 -1.398; O 0.232 0.769 -4.130; H 0.367 1.027 -3.172; H 0.416 1.567 -4.648; O 2.896 0.278 4.083; H 2.775 -0.529 3.530; H 3.523 0.826 3.587; O 3.843 -0.122 -1.518; H 3.216 -0.329 -2.261; H 4.342 0.662 -1.791; O -0.670 3.992 0.328; H -0.587 3.066 0.678; H -0.415 3.917 -0.604"}], "run_times": ["a search by a learned potential (OrbMol-v2, with a cheap continuum), with single points by B3LYP-D4 in C-PCM water in PySCF, 3 runs (3 to 18 atoms): 18 to 164 s each on 8 vCPUs (AMD EPYC, Intel Xeon).", "relaxation of the likeliest forms by B3LYP-D4 in C-PCM water, in PySCF, 2 runs (18 to 21 atoms): 314 to 799 s each on 8 vCPUs (AMD EPYC).", "a search by a learned potential (OrbMol-v2, with a cheap continuum), with single points and forces by B3LYP-D4 in C-PCM water in PySCF, 2 runs (21 to 24 atoms): 214 to 487 s each on 8 vCPUs (AMD EPYC).", "relaxation of the likeliest forms by B3LYP-D4 in C-PCM water, in PySCF, 2 runs (3 to 5 atoms): 17 to 26 s each on 4 vCPUs (AMD EPYC).", "vibrations by B3LYP-D4 in C-PCM water, in PySCF, 3 runs (3 to 12 atoms): 5 to 464 s each on 4 vCPUs (AMD EPYC).", "def2-TZVPD single points in PySCF, in four functionals in SMD water, and in ωB97M-V also in C-PCM and a vacuum, 10 runs (3 to 21 atoms): 11 to 678 s each on 4 vCPUs (AMD EPYC).", "vibrations by B3LYP-D4 in C-PCM water, in PySCF, 4 runs (15 to 21 atoms): 211 to 473 s each on 16 vCPUs (AMD EPYC, Intel Xeon).", "a search for forms with more bound waters by a learned potential (OrbMol-v2, with a cheap continuum), with single points by B3LYP-D4 in C-PCM water in PySCF, 2 runs (21 to 24 atoms): 96 to 123 s each on 8 vCPUs (AMD EPYC, Intel Xeon).", "a search of outer waters by a learned potential (OrbMol-v2, with a cheap continuum), 7 runs (41 to 54 atoms): 505 to 890 s each on 32 vCPUs (AMD EPYC, Intel Xeon).", "relaxation with outer waters by B3LYP-D4 in C-PCM water, in PySCF, 11 runs (41 to 54 atoms): 329 to 1,388 s each on 16 vCPUs (AMD EPYC, Intel Xeon).", "a search of outer waters by a learned potential (OrbMol-v2, with a cheap continuum), with a closed-shell stand-in for the centre, 4 runs (51 to 54 atoms): 645 to 1,184 s each on 32 vCPUs (AMD EPYC, Intel Xeon).", "vibrations with outer waters by B3LYP-D4 in C-PCM water, in PySCF, 11 runs (41 to 54 atoms): 1,113 to 2,496 s each on 32 vCPUs (AMD EPYC, Intel Xeon).", "def2-TZVPD single points in PySCF, in three functionals in SMD water, 3 runs (51 atoms): 943 to 1,152 s each on 16 vCPUs (AMD EPYC, Intel Xeon).", "def2-TZVPD single points in PySCF, in three functionals in SMD water, 3 runs (41 atoms): 666 to 893 s each on 8 vCPUs (AMD EPYC, Intel Xeon).", "def2-TZVPD single points in PySCF, in three functionals in SMD water (54 atoms): 630 s on 32 vCPUs (Intel Xeon)."]}